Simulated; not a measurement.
{"formula": "ScGaS2", "space_group": "P6_3/mmc", "property": "elastic stiffness", "method": {"name": "r²SCAN, from the stresses under strains of about 1% with the atoms relaxed, at 0 K", "program": "dft", "known_error": "In our tests of r²SCAN on semiconductors and insulators without moments, the bulk modulus was typically 6% from the measured one (167 crystals), and the shear modulus 4%, mostly too high (57)."}, "notes": ["The constants are the independent ones, in Voigt's notation, with x along a and y in the plane of a and b.", "The first three moduli are a polycrystal's, as Hill's means of Reuss's and Voigt's bounds, and they give the sound speeds and the Debye temperature. The hydrostatic bulk modulus is a single crystal's, in the limit of zero pressure. The minimum conductivity is Cahill's estimate of what vibrations alone would carry in the same solid fully disordered, at high temperature, and isn't the crystal's.", "An elastically stable crystal can still have unstable vibrations."], "values": {"bulk_modulus_GPa": 51.1, "shear_modulus_GPa": 30.9, "young_modulus_GPa": 77.1, "poisson_ratio": 0.25, "elastically_stable": true, "elastic_constants_GPa": {"C11": 96.9, "C12": 31.6, "C13": 24.8, "C33": 104, "C44": 25.8}, "density_g_per_cm3": 3.53, "hydrostatic_bulk_modulus_GPa": 51.1, "bulk_modulus_bounds_GPa": [51.1, 51.1], "shear_modulus_bounds_GPa": [30.4, 31.3], "universal_anisotropy_index": 0.14, "bulk_over_shear_modulus": 1.66, "young_moduli_along_x_y_z_GPa": [83.7, 83.7, 94.3], "linear_compressibilities_along_x_y_z_per_TPa": [6.53, 6.53, 6.51], "longitudinal_sound_speed_km_per_s": 5.11, "transverse_sound_speed_km_per_s": 2.96, "mean_sound_speed_km_per_s": 3.28, "debye_temperature_K": 354, "minimum_lattice_thermal_conductivity_W_per_m_K": 0.81}, "structure": {"cell": {"a": 3.716, "c": 14.054}, "sites": [["Sc", "2a", 0, 0, 0], ["Ga", "2c", "1/3", "2/3", 0.25], ["S", "4f", "1/3", "2/3", 0.6034]], "relaxed_in": "r²SCAN", "starting_structure": "a calculated one from the Alexandria database"}, "ground_state": {"method": "r²SCAN", "program": "dft", "energy_above_hull_meV_per_atom": 162, "magnetic_order": "none"}, "notes_on_the_results": {"notes": ["The remaining notes are on the crystal's structure and ground state.", "At its size, the gap in r²SCAN is typically 20 to 40% too narrow, by our tests, and can be under half the real one."]}, "run_times": {"this_property": ["r²SCAN relaxation in a fixed cell for the elastic constants, 3 runs (8 atoms, 363 k-points): from 9 s (1 step) to 17 s (3 steps) on 4 vCPUs (AMD EPYC), summing to 41 s.", "r²SCAN relaxation in a fixed cell for the elastic constants, 2 runs (8 atoms, 363 k-points, 4 steps): 16 to 17 s each on 16 vCPUs.", "Together these used 12 vCPU-minutes."]}}